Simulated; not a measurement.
{"formula": "Ca2CoRu3B4", "space_group": "P-4m2", "property": "relaxed structure and formation energy", "method": {"name": "r²SCAN", "program": "dft", "known_error": "On alloys and other crystals with few anions or none in our tests, it missed measured formation enthalpies by 0.05 eV per atom and volumes by 1.5% on average. Its competing phases and elements may have used any of our builds. Put on one zero, their energies agreed within 0.13 meV per atom in nine of ten, but about one magnetic run in fifty ended in another state."}, "notes": ["A learned potential took the relaxation's first steps, and DFT finished it. No distortion of lower symmetry was looked for, except any that an order of spins or orbitals brings, so the crystal may be unstable against one.", "The hull is built from a list of measured and predicted phases of these elements, in the same method. Most of those were relaxed by a learned potential and then loosely by DFT, which in a few left the potential's cell as it was.", "In our tests the cohesive energies of 22 transition metals missed by 0.4 eV per atom on average, and a compound carries its elements' errors in proportion.", "The states at the Fermi level are averaged over about 0.1 eV.", "A label such as Ru1 counts that element's sites, in the structure's order.", "Our list of phases has no other structure of this formula, so none was compared.", "r²SCAN puts the magnetic metals Cr, Fe and Co too low in energy beside many of their compounds, so one that has been made can seem unstable, most of all where that element is among its competing phases. In our tests, the formation energies of CoSb, Co₂P, Zr₂Co, HfCo₂, FeGe, FeSi and Cr₃Si lay about 0.1 to 0.2 eV per atom above measured ones, but those of Pt's alloys with Cr or Fe (CrPt₃, FePt, FePt₃ and Fe₃Pt) lay about as far below."], "values": {"formation_energy_eV_per_atom": -0.375, "energy_above_hull_meV_per_atom": 27, "cohesive_energy_eV_per_atom": 5.63, "band_gap_eV": 0.0, "states_at_fermi_level_per_eV_per_atom": 0.34, "unenhanced_sommerfeld_coefficient_mJ_per_K2_per_mol_of_atoms": 0.81, "density_g_per_cm3": 5.44, "volume_Å3_per_atom": 14.83, "magnetic_order": "none", "dimensions_of_bonding": 3, "is_polar": false, "nearest_neighbours_Å": {"Co–B": 2.04, "Ru–B": 2.04, "Ca–B": 3.03}, "neighbours": {"Ca": "10 B at 3.03 to 3.29 Å, 2 Co at 3.09 Å, 6 Ru (2 at 3.09 and 4 at 3.16 Å) and 4 Ca at 3.89 Å", "Co": "4 B at 2.04 Å, 4 Ru at 2.75 Å and 4 Ca at 3.09 Å", "Ru1": "4 B at 2.04 Å, 4 Co at 2.75 Å and 4 Ca at 3.09 Å", "Ru2 and Ru3": "4 B at 2.06 Å, 4 Ru at 2.75 Å and 4 Ca at 3.16 Å", "B1": "4 Ru at 2.06 Å and 5 Ca (1 at 3.18 and 4 at 3.29 Å)", "B2": "2 Co at 2.04 Å, 2 Ru at 2.04 Å and 5 Ca (1 at 3.03 and 4 at 3.28 Å)"}, "shortest_distances_of_other_pairs_Å": {"Co–Co": 3.89}, "lowest_mixture_of_other_formulas": [{"formula": "CaRu2B2", "space_group": "I4/mmm", "share_of_atoms": 0.75, "formation_energy_eV_per_atom": -0.421, "structure_is_from": "Alexandria"}, {"formula": "CaCo2B2", "space_group": "I4/mmm", "share_of_atoms": 0.25, "formation_energy_eV_per_atom": -0.346, "structure_is_from": "OQMD"}], "energy_above_that_mixture_meV_per_atom": 27}, "structure": {"cell": {"a": 3.892, "c": 9.791}, "sites": [["Ca", "2g", 0, 0.5, 0.2453], ["Co", "1a", 0, 0, 0], ["Ru", "1b", 0.5, 0.5, 0], ["Ru", "1c", 0.5, 0.5, 0.5], ["Ru", "1d", 0, 0, 0.5], ["B", "2g", 0, 0.5, 0.5699], ["B", "2g", 0, 0.5, 0.936]], "relaxed_in": "r²SCAN", "before_relaxation": {"source": "a calculated one, made by putting other elements into a structure from the Materials Project or the Crystallography Open Database and relaxing it with the learned potential PET-OMat", "space_group": "P-4m2", "cell": {"a": 3.878, "c": 9.885}, "sites": [["Ca", "2g", 0, 0.5, 0.2451], ["Co", "1a", 0, 0, 0], ["Ru", "1b", 0.5, 0.5, 0], ["Ru", "1c", 0.5, 0.5, 0.5], ["Ru", "1d", 0, 0, 0.5], ["B", "2g", 0, 0.5, 0.5765], ["B", "2g", 0, 0.5, 0.9315]]}}, "notes_on_the_results": {"notes": ["The formation energy is relative to fcc Ca, ferromagnetic fcc Co (lower in r²SCAN than its usual form), hcp Ru and α-rhombohedral B.", "No lower state came from starting with parallel or opposed spins."]}, "run_times": {"relaxation_and_ground_state": ["r²SCAN single point, 6 runs (10 atoms): from 13 s (256 k-points, light settings) to 25 s (588 k-points) on 4 vCPUs (AMD EPYC), summing to 1.9 min.", "r²SCAN single point, 3 runs (20 atoms, 128 k-points, spin-polarised, light settings): 17 to 28 s each on 16 vCPUs (AMD EPYC), summing to 64 s.", "r²SCAN relaxation (10 atoms, 256 k-points, 7 steps): 29 s on 4 vCPUs (AMD EPYC).", "r²SCAN relaxation (10 atoms, 588 k-points, 5 steps): 13 s on 16 vCPUs (AMD EPYC).", "r²SCAN single point with band energies (10 atoms, 294 k-points, bands at 160 k-points): 11 s on 16 vCPUs (AMD EPYC).", "Together these used 33 vCPU-minutes."]}}